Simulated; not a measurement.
{"formula": "NdFe4P12", "space_group": "Im-3", "property": "Bader charges", "method": {"name": "r²SCAN, with Bader's analysis of the density", "program": "our DFT code", "known_error": "In our tests on ten compounds of lanthanides with 4f in the core, our DFT code's charge on the lanthanide was 0.03 to 0.08 e higher than VASP's, and no other element's differed by more."}, "notes": ["A Bader charge is not an oxidation state: in a salt it's usually smaller, and in an alloy it also counts how the atoms share the space.", "Our own script averages the atoms' charges, and gives any maximum of the density on a bond between two like atoms of a non-metal or metalloid to those atoms.", "Electrons between the atoms, as in an electride, count as an atom's unless the density has a maximum there.", "The remaining notes are on the crystal's structure and ground state.", "Nd is calculated as trivalent, with its 4f electrons held in the core, so their moment and levels are left out. Its PAW file is pslibrary's, regenerated with an added f projector that was set by agreement with VASP.", "r²SCAN puts the magnetic metals Cr, Fe and Co too low in energy beside many of their compounds, so one that has been made can seem unstable, most of all where that element is among its competing phases."], "values": {"mean_charges_e": {"Nd": 1.72, "Fe": 0.28, "P": -0.24}, "mean_basin_volumes_Å3": {"Nd": 16.6, "Fe": 10.1, "P": 14.9}}, "structure": {"cell": {"a": 7.788}, "sites": [["Nd", "2a", 0, 0, 0], ["Fe", "8c", 0.25, 0.25, 0.25], ["P", "24g", 0, 0.1508, 0.3533]], "relaxed_in": "r²SCAN", "starting_structure": "a measured one from the Crystallography Open Database"}, "ground_state": {"method": "r²SCAN", "program": "our DFT code", "energy_above_hull_meV_per_atom": 15, "magnetic_order_without_4f_moments": "none"}, "run_times": {"this_property": ["Our DFT code, r²SCAN single point with Bader charges (17 atoms, 8×8×8 k-mesh): 62 s on 4 vCPUs (AMD EPYC)."]}}